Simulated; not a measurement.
{"formula": "NiThF6", "space_group": "Fm-3m", "property": "orbital make-up of the electronic states", "method": {"name": "r²SCAN+U (U = 2.4 eV on Ni), with Löwdin's projections of the states", "program": "our DFT code", "known_error": "In our tests on eleven compounds of Cr to Ni, VASP's U, which acts on other orbitals than our DFT code's, gave the d states 1 to 9 points more of the valence edge, in one made the lowest empty state another band's, and moved the d states' centre up by up to 0.4 eV and the anion's p down by up to 0.6 in the five where those were compared, while another choice of orbitals often changes a share by 10 to 60% of itself."}, "notes": ["Our DFT code projects the states on free atoms' orbitals, made orthogonal by Löwdin's method, and our own script averages over energy, so counts and shares are approximate.", "A shell's centre is the mean energy of the middle 80% of its filled states, over all its element's atoms, and its marks are the means around their 10% and 90% points. Its count includes its share of the bonds, so a formally empty shell has one too.", "What a shell has below the lowest energy that is counted, as in the 2s bands of N, O and F, is left out, so its count can be short.", "Energies are from the valence-band top, and states are counted down to −12 eV. A shell may have gaps between its marks, so its centre is a mean and needn't be a level. Weight in a distant band can pull a mark far out, and the centre too.", "The U lowers the filled states of the shell that it acts on and raises the empty ones, so these figures depend on its size.", "The shares of the highest filled and the lowest empty state are means over any states that are degenerate with them. Those within 0.3 eV can differ, since a flatter band nearby can outweigh that state.", "In reality the 5f states of Th are much changed by spin–orbit coupling and by correlation, which are left out, so their figures are only a rough guide.", "The rest of the states lies in shells that aren't named, such as most elements' outer s, or in no orbital, as between the atoms. Most metals' empty p shells aren't projected on, so their neighbours' counts and shares take in part of that weight.", "The d shell of Th is wide enough to take in part of the neighbours' states, so its weight in the filled states can be too high.", "The f shell of Th is empty in the free atom, so its count is mixed in from other states, and its weight in the filled states depends much on the projection.", "r²SCAN puts the empty f levels of Th too low, so their share of the lowest empty states can be too high.", "These states are calculated without spin–orbit coupling, which would split Th 5f and Th 6d.", "The remaining notes are on the crystal's structure and ground state.", "In our tests on five chlorides and bromides, the gap in r²SCAN with a U was up to 1.5 eV too narrow. We have tested no fluoride, whose gap may be several eV too narrow.", "r²SCAN+U can choose the wrong magnetic order, or give one to a crystal that really has none."], "values": {"filled_shells": {"Ni 3d": {"electrons_per_atom": 8.1, "centre_eV": -1.23, "lower_mark_eV": -4.2, "upper_mark_eV": 0.0}, "Th 6d": {"electrons_per_atom": 1.1, "centre_eV": -3.25, "lower_mark_eV": -4.8, "upper_mark_eV": -1.9}, "Th 5f": {"electrons_per_atom": 0.6, "centre_eV": -2.6, "lower_mark_eV": -3.6, "upper_mark_eV": -1.0}, "F 2p": {"electrons_per_atom": 5.5, "centre_eV": -2.65, "lower_mark_eV": -4.2, "upper_mark_eV": -1.4}}, "shares_within_0.3_eV_of_the_valence_band_top_percent": {"Ni 3d": 82, "F 2p": 16, "Th 6d": 1}, "shares_within_0.3_eV_of_the_conduction_band_bottom_percent": {"Ni 3d": 85, "Th 5f": 6, "F 2p": 5, "Th 6d": 1, "the rest": 3}, "shares_of_the_highest_filled_state_percent": {"Ni 3d": 81, "F 2p": 18}, "shares_of_the_lowest_empty_state_percent": {"Ni 3d": 86, "Th 5f": 6, "F 2p": 5, "Th 6d": 1, "the rest": 2}}, "structure": {"cell": {"a": 8.466}, "sites": [["Ni", "4a", 0, 0, 0], ["Th", "4b", 0.5, 0.5, 0.5], ["F", "24e", 0.2362, 0, 0]], "relaxed_in": "r²SCAN+U (U = 2.4 eV on Ni)", "starting_structure": "a calculated one from the Alexandria database"}, "ground_state": {"method": "r²SCAN+U", "program": "our DFT code", "energy_above_hull_meV_per_atom": 101, "magnetic_order": "antiferromagnetic"}, "run_times": {"this_property": ["Our DFT code, r²SCAN+U single point with density of states (16 atoms, 5×5×5 k-mesh, 11×11×11 k-mesh for the density of states, spin-polarised): 90 s on 16 vCPUs (Intel Xeon)."]}}